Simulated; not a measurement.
{"formula": "CaPd2Sb", "space_group": "R-3m", "property": "plasma frequency and Fermi velocity", "method": {"name": "r²SCAN", "program": "The DFT code and BoltzTraP2 26.3.1", "known_error": "In our tests on 28 metals, its plasma frequencies missed the measured ones by 13% in the median and were mostly too high, most of all in the magnets Fe and FeSn, at 1.7 and 2.6 times the measured."}, "notes": ["BoltzTraP2 interpolated the bands from 288 irreducible k-points. The sums over the Fermi surface are at 300 K, without spin–orbit coupling. The plasma frequency is Drude's, unscreened. All electrons are taken to have one mean free path λ, which isn't calculated. Correlations that make electrons heavier are left out."], "caution": "The crystal's structure or ground state is in some doubt; see the notes after the results.", "values": {"plasma_frequency_eV": 5.17, "rms_fermi_velocity_1e5_m_per_s": 7.11, "resistivity_times_mean_free_path_1e-16_ohm_m2": 14.3, "lowest_plasma_frequency_eV": 2.73, "highest_plasma_frequency_eV": 6.02, "resistivity_times_mean_free_path_along_best_axis_1e-16_ohm_m2": 11.2, "resistivity_times_mean_free_path_along_worst_axis_1e-16_ohm_m2": 32.4}, "structure": {"cell": {"a": 4.587, "c": 14.263}, "sites": [["Ca", "3a", 0, 0, 0], ["Pd", "6c", 0, 0, 0.2039], ["Sb", "3b", 0, 0, 0.5]], "relaxed_in": "r²SCAN", "starting_structure": "a calculated one from the Alexandria database"}, "ground_state": {"method": "r²SCAN", "program": "dft", "energy_above_hull_meV_per_atom": 63, "magnetic_order": "none"}, "notes_on_the_results": {"notes": ["The plasma frequency is 6.02 eV in the ab plane and 2.73 along c, with a root mean square of 5.17. On their own k-mesh, these sums have 0.44 states per eV and atom at the Fermi level.", "The resistivity times λ is 11.2 × 10⁻¹⁶ Ω m² in the ab plane and 32.4 along c, with a harmonic mean of 14.3.", "The remaining notes are on the crystal's structure and ground state.", "The crystal lies 63 meV per atom above another structure of this formula, one from Alexandria in space group Pnma."]}, "run_times": {"this_property": ["r²SCAN single point with band energies, 3 runs (4 atoms, 675 k-points): from 17 s (bands at 94 k-points) to 25 s (bands at 288 k-points) on 4 vCPUs (Intel Xeon), summing to 64 s.", "BoltzTraP2, band interpolation and Boltzmann transport, 2 runs (4 atoms, 3 bands): 13 s (94 irreducible k-points) and 17 s (288 irreducible k-points) on 4 vCPUs (AMD EPYC).", "Together these used 6.3 vCPU-minutes."]}}